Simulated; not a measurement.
{"material": "amorphous Zn₅₇Si₂₂Sn₂₁ oxide", "nominal_atomic_percent": {"O": 58.85, "Si": 9.05, "Sn": 8.64, "Zn": 23.46}, "how_its_cells_were_made": "The learned potential PET-MAD-S 1.6 cooled 6 melts of about 100 atoms (starting temperature 3600 to 4000 K) at 80 to 89 K/ps, with its pressure corrected to DFT's, to 45% of their starting temperature, and then to 300 K in a few ps. VASP, in r²SCAN+rVV10 without spin, then relaxed each glass's atoms and volume at 0 K. Springs kept the hot anions from pairing. So fast a quench leaves more disorder than a real glass has, and the composition may really crystallise or unmix.", "cell": "Number 3 of 6. One cell's values scatter about the glass's.", "atoms_in_the_cell": {"O": 57, "Si": 9, "Sn": 8, "Zn": 23}, "structure": {"method": "A learned potential's quench, last relaxed in r²SCAN+rVV10 by our DFT code.", "cubic_cell_side_angstrom": 10.545, "positions_angstrom": {"O": [[5.28, 3.3, 2.46], [8.41, 8.32, 6.44], [8.81, 0.74, 6.68], [6.43, 4.99, 0.04], [1.9, 10.39, 3.52], [2.29, 8.1, 2.03], [0.29, 1.44, 5.04], [8.76, 0.36, 4.05], [7.36, 10.3, 0.92], [4.14, 1.71, 8.5], [7.86, 2.66, 10.06], [5.5, 7.33, 5.39], [1.79, 1.69, 9.61], [3.04, 3.69, 7.0], [10.01, 9.42, 1.72], [2.05, 3.37, 4.04], [0.52, 4.41, 5.63], [3.09, 2.09, 1.3], [4.97, 9.77, 9.84], [2.04, 6.1, 4.19], [0.18, 7.07, 0.07], [2.88, 8.39, 6.45], [5.35, 4.23, 8.0], [7.98, 2.61, 2.12], [0.5, 2.03, 1.55], [10.35, 4.1, 10.49], [6.88, 8.12, 3.12], [8.96, 8.7, 9.42], [3.02, 1.09, 5.83], [1.15, 10.42, 7.69], [3.85, 8.78, 3.96], [10.37, 4.83, 3.11], [0.07, 6.9, 6.69], [8.83, 6.17, 8.95], [6.49, 2.02, 7.0], [9.82, 0.98, 9.34], [8.45, 2.87, 5.07], [4.61, 6.9, 0.54], [7.09, 5.16, 3.17], [5.48, 1.42, 0.32], [0.22, 9.14, 5.2], [5.44, 4.08, 5.0], [5.92, 7.16, 8.4], [3.45, 4.05, 9.65], [7.79, 5.59, 6.12], [8.46, 3.76, 7.72], [2.31, 9.61, 10.12], [2.0, 4.95, 1.43], [5.86, 0.49, 3.71], [3.29, 6.85, 8.64], [7.14, 0.2, 8.89], [0.45, 2.45, 7.57], [3.89, 10.27, 1.78], [9.28, 7.27, 4.25], [4.65, 5.82, 3.1], [5.68, 9.79, 6.4], [8.31, 6.97, 0.94]], "Si": [[5.57, 4.53, 3.45], [9.18, 7.28, 10.1], [1.13, 4.79, 4.12], [9.8, 7.89, 5.65], [2.97, 9.37, 2.73], [3.95, 3.32, 8.26], [0.69, 1.17, 8.52], [9.18, 1.41, 5.23], [6.29, 0.1, 10.3]], "Sn": [[5.76, 9.18, 4.42], [8.18, 1.84, 8.28], [1.66, 2.72, 5.99], [3.49, 0.68, 10.37], [1.88, 10.01, 5.89], [4.9, 5.73, 9.42], [6.83, 3.85, 6.37], [1.7, 3.32, 0.37]], "Zn": [[7.51, 9.8, 7.2], [9.67, 5.05, 6.78], [8.67, 3.91, 3.38], [6.43, 6.51, 1.47], [7.61, 6.93, 7.61], [8.3, 4.52, 9.67], [0.14, 5.56, 1.3], [10.46, 10.16, 3.42], [4.74, 8.03, 7.14], [9.14, 10.16, 0.08], [7.47, 0.83, 2.65], [1.0, 8.72, 0.66], [9.4, 2.52, 0.81], [8.75, 8.12, 2.5], [1.8, 7.09, 7.48], [6.43, 3.17, 0.85], [3.68, 8.27, 10.02], [4.7, 1.47, 2.47], [7.3, 6.65, 4.53], [3.22, 6.29, 1.86], [1.78, 1.8, 2.91], [3.75, 6.79, 4.64], [4.84, 0.98, 6.78]]}}, "density": {"method": "The volume that VASP's r²SCAN+rVV10 gave after the learned potential's quench.", "known_error": "It was 4% from the measured density (root mean square) in 45 oxide glasses and dense films.", "g_per_cm3": 5.12}, "thermal_conductivity": {"method": "Calculated by the harmonic theory of Allen and Feldman, in r²SCAN+rVV10 without spin, by our plane-wave PAW DFT code. That relaxed the cell's atoms again at its volume, to 0.003 eV/Å, and found its force constants by perturbation theory, at 500 eV and Γ. They were interpolated to 4×4×4 wavevectors, with the long-ranged forces of the Born charges. A mode's diffusivity sums its couplings to the others by the heat flux, and we gave that sum's delta function a Gaussian's standard deviation of 1.2 meV, which is four spacings of the lower half of the modes. The modes have Bose–Einstein statistics, and the structure is frozen at every temperature. Anharmonicity, the long free paths of sound waves, any electrons' heat and a film's interfaces are left out.", "known_error": "It usually reads low, and it failed its check on films. For about 55 bulk oxide glasses at room temperature, it gave a median 0.8 of the measured value, and 0.65 to 1.1 for eight in ten. About a quarter of those were measured as diffusivities, which we multiplied by our own heat capacities. For 19 oxide and nitride films the median was 0.8 too, but that range was 0.5 to 1.6, and it predicted the changes between one laboratory's films no better than assuming none. In–Zn and In–Ga–Zn oxides read 0.45 to 0.75, and no oxide of Hf or Zr could be checked. Other temperatures are nearly unchecked, and the cold values can be much lower still, as Si₃N₄'s was at 100 K.", "at_300_k_w_per_m_k": 0.719, "along_x_y_and_z_at_300_k_w_per_m_k": [0.74, 0.717, 0.7], "by_temperature_w_per_m_k": {"100 K": 0.419, "150 K": 0.543, "200 K": 0.625, "250 K": 0.68, "300 K": 0.719, "400 K": 0.768, "500 K": 0.795, "600 K": 0.812}}, "dielectric_response": {"method": "Perturbation theory in r²SCAN+rVV10 by our DFT code, on a shifted 2×2×2 mesh, with the ions' part from the harmonic modes at Γ. One soft mode can dominate that part in a cell.", "known_error": "These weren't themselves checked against measurements. In 356 oxide cells both constants were a median 2% above those of a method in VASP, whose static constant erred by about 25% against measured oxides. That one was 1.6 to 1.8 times too high for five of nine films with much La or Zr, and only 0.4 to 0.6 of the four highest measured constants, those of Nb₂O₅, SrTa₂O₆, LaLuO₃ and a bismuth borate.", "electronic_dielectric_constant": 3.59, "static_dielectric_constant": 11.5, "mean_born_charges_e": {"O": -1.93, "Si": 3.22, "Sn": 3.93, "Zn": 2.15}}, "run_times": ["r²SCAN+rVV10 relaxation, perturbation theory with a field and Allen–Feldman sums in our DFT code (97 atoms): 423 s on 16 vCPUs (AMD EPYC)."]}